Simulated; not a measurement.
{"formula": "SrZn2Ge2", "space_group": "I4/mmm", "property": "Seebeck coefficient against doping and temperature", "of": {"carriers": "electrons"}, "method": {"name": "Boltzmann equation at a constant relaxation time, on HSE06's bands with spin–orbit coupling, as our own script fitted them to its levels and r²SCAN's", "program": "The DFT code and BoltzTraP2 26.3.1", "known_error": "In our tests on five undoped semimetals at 300 K, it had the wrong sign in two, and missed the measured coefficients by 8 to 79 μV/K, while it gave another, Fe₂VAl, a false gap of about 1 eV. In later tests with the DFT code on ScAs and WSi₂, whose bands overlap by over 1 eV, it had the right signs, and missed their small coefficients by up to 7 μV/K. Our only test on a doped crystal whose bands overlap by over 0.1 eV in r²SCAN was Cu₃SbSe₄, which is really a semiconductor, and there it missed measured coefficients by up to 370 μV/K."}, "notes": ["Each mass is that of one parabolic band with as many electrons and the same conductivity or Seebeck coefficient. Those are of the electrons alone, and count the undoped crystal's own among them.", "The values without an axis are for grains of all orientations side by side.", "While one sign of carrier conducts, the coefficient depends on how the relaxation time changes with energy, and not on its length. The second set of values has scattering in proportion to the density of states, which in doped crystals missed measurements by more, nearly always falling short, and sometimes had the wrong sign. Among undoped semimetals it had the measured sign in CoSi, NbP, NbAs, TaAs and ScAs, but on r²SCAN's bands not in Fe₂VAl.", "Doping only moves the Fermi level in the static crystal's bands, which is crude at 10²¹ per cm³. Phonon drag and polarons are left out, and whether the crystal can be so doped or so heated isn't calculated."], "caution": "Some of these results are doubtful; see the notes after them.", "structure": {"cell": {"a": 4.394, "c": 10.498}, "sites": [["Sr", "2a", 0, 0, 0], ["Zn", "4d", 0, 0.5, 0.25], ["Ge", "4e", 0, 0, 0.3794]], "relaxed_in": "r²SCAN", "starting_structure": "a calculated one from the Materials Project"}, "values": {"seebeck_coefficient_microvolt_per_K": null}, "ground_state": {"method": "r²SCAN", "program": "dft", "energy_above_hull_meV_per_atom": 0, "magnetic_order": "none"}, "notes_on_the_results": {"notes": ["The interpolation misses further points by about 27 meV, which is more than our check allows. So the figures are only a guide, and aren't counted as this crystal's values.", "The bands are r²SCAN's, corrected by a fit to HSE06's own levels at 67 k-points. Near the edges the fit misses a point that is left out of it by about 16 meV, on average.", "The bands have an overlap of 0.90 eV, against an overlap of 0.86 eV in r²SCAN with spin–orbit coupling. A narrow gap or an overlap can change much with the method, and these results with it.", "Within 0.3 eV of their bottom, the conduction bands have minima at a point near k = (0, 0, 0.19) (2 valleys). Here k is in the reciprocal axes of the conventional cell. Valleys with a barrier of under 15 meV between them count as one.", "BoltzTraP2 interpolated the bands from 756 k-points that symmetry leaves distinct, and misses further points in and around the overlap by about 27 meV.", "If the real crystal has a gap, even HSE06 may leave it too narrow or closed, since the structure was relaxed without one, which can move the bonds that set it.", "The undoped crystal's own electrons and holes change the coefficient by 10 μV/K or more up to 10²¹ per cm³ at 300 K, up to 10²¹ at 600 K and up to 10²¹ at 900 K, and the second set's often at heavier doping and lower temperature too. Those values, of which some even have their sign reversed, hang on the overlap, and on giving electrons and holes the same relaxation time.", "The undoped values hang on the overlap, and the coefficient above all on the assumption that electrons and holes have the same relaxation time.", "The highest power factor is sought among the dopings of 10¹⁷ to 10²¹ per cm³ that give the coefficient the carriers' own sign, and leave the Fermi level within 0.5 eV of the overlap. At 300, 600 and 900 K it is still rising at one of those limits. At 300, 600 and 900 K its coefficient is under 100 μV/K in size, so the carriers' own conduction of heat would leave a poor thermoelectric."]}, "run_times": {"this_property": ["r²SCAN+SOC single point with band energies, 10 runs (5 atoms, 512 k-points): from 7 s (bands at 12 k-points) to 15 s (bands at 129 k-points) on 16 vCPUs (AMD EPYC), summing to 1.9 min.", "r²SCAN+SOC single point with band energies (5 atoms, 512 k-points, bands at 4 k-points): 15 s on 4 vCPUs (AMD EPYC).", "Gaussian-process model of a hybrid's correction to the bands, 4 runs: 1 to 2 s each on 4 vCPUs, summing to 7 s.", "HSE06+SOC single point with band energies, 3 runs (5 atoms, 75 k-points, light settings): from 4.4 min (bands at 17 k-points) to 5.7 min (bands at 21 k-points) on 16 vCPUs (AMD EPYC), summing to 15 min.", "BoltzTraP2, band interpolation and Boltzmann transport (5 atoms, 6 bands, 756 irreducible k-points): 28 s on 4 vCPUs (AMD EPYC).", "BoltzTraP2, band interpolation and search for valleys (5 atoms, 6 bands, 756 irreducible k-points): 25 s on 4 vCPUs (AMD EPYC).", "Together these used 4.5 vCPU-hours."]}}